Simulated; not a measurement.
{"formula": "Sc3Zr3MnSb2", "space_group": "P-62m", "property": "magnetic ground state among collinear orders", "method": {"name": "r²SCAN", "program": "dft", "known_error": "On metals of V to Ni other than oxides and halides in our tests, it told rightly whether a magnet has a net moment or is an antiferromagnet in 82 of 96, made strong magnets' net moments 14% too large on average, and gave moments to 13 of 22 that have no magnetic order. Its competing phases and elements may have used any of our builds. Put on one zero, their energies agreed within 0.13 meV per atom in nine of ten, but about one magnetic run in fifty ended in another state."}, "notes": ["The moments are spins alone, and a site's is that within a sphere whose radius is about 0.4 of its atom's shortest bond.", "The values with spin–orbit coupling rest on a further run, with no atom moved and the spins started along c. All the others leave it out.", "Plain r²SCAN's moments in the antiferromagnetic metals that we tested were about right where the measured ones are large, but 1 to 2 μB too high where those are about 2 μB or less. Plain r²SCAN also gives moments, small or large, to many metals that have no magnetic order."], "caution": "Some of these results are doubtful; see the notes after them.", "values": {"magnetic_order": "antiferromagnetic", "kind_of_order_is_decided_in_this_method": true, "net_moment_μB_per_formula_unit": 0.0, "site_moments_μB": {"Sc": [0.1, -0.1, 0.0], "Zr": [0.16, -0.16], "Mn": [2.96, -2.96]}, "with_spin_orbit": {"sizes_of_spin_moments_μB": {"Zr": 0.16, "Mn": 2.95}}, "without_it_on_the_same_k_points": {"sizes_of_spin_moments_μB": {"Zr": 0.16, "Mn": 2.95}}, "list_of_orders": [{"order": "the ground state's order (spins opposed in none of the Mn–Mn pairs at 3.99 Å and 2/3 at 7.67 Å)", "energy_meV_per_magnetic_atom": -10.2}, {"order": "spins opposed in none of the Mn–Mn pairs at 3.99 Å and 1/3 at 7.67 Å", "energy_meV_per_magnetic_atom": -4.6}, {"order": "parallel spins", "energy_meV_per_magnetic_atom": 0}, {"order": "spins opposed in all of the Mn–Mn pairs at 3.99 Å and none at 7.67 Å", "energy_meV_per_magnetic_atom": 76}]}, "structure": {"cell": {"a": 7.686, "c": 3.966}, "sites": [["Sc", "3f", 0.3987, 0, 0], ["Zr", "3g", 0.765, 0, 0.5], ["Mn", "1a", 0, 0, 0], ["Sb", "2d", "1/3", "2/3", 0.5]], "relaxed_in": "r²SCAN", "starting_structure": "a calculated one from the Open Quantum Materials Database"}, "ground_state": {"method": "r²SCAN", "program": "dft", "energy_above_hull_meV_per_atom": 43}, "notes_on_the_results": {"notes": ["By their coarse meshes of k-points, the list's energies can be several meV off.", "Spins are parallel out to 3.97 Å, and opposed in 2/3 of the Mn–Mn pairs at 7.69 Å and in none at 7.93 Å. The spins form alternating (100) layers, 6.7 Å apart.", "This is the lowest state found from six collinear starts. The list's distances and energies, per Mn, are from rougher runs with fewer k-points, on the structure relaxed from parallel spins. With the two compared states relaxed and with the full k-points, this state lies 10.6 meV per Mn below parallel spins. The list leaves out further states, from +81 up."]}}